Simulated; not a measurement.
{"formula": "K3FeO4", "space_group": "Pnma", "property": "surface energy and band edges", "of": {"face": "(0 0 1)", "termination": "O, with K at 0.15 Å, 2 O at 0.27 Å, Fe at 0.66 Å and K2O at 2.32 Å beneath it as cut"}, "method": {"name": "r²SCAN+U (U = 2.5 eV on Fe) on a slab, with HSE06 for the band edges that are marked so", "program": "dft"}, "notes": ["The cut isn't flat, but goes round some atoms.", "The cut breaks 29.0 K–O (2.71 to 3.07 Å) bonds per nm², for the two new faces together.", "The slab is bare and stoichiometric. A learned potential (PET-OMat) chose its cut and starting positions, from which r²SCAN+U relaxed it, with its middle held.", "The remaining notes are on the crystal's structure and ground state.", "In our tests on oxides, the gap in r²SCAN with a U missed measured ones by 0.5 eV on average, and was about as often too wide as too narrow.", "r²SCAN+U can choose the wrong magnetic order, or give one to a crystal that really has none."], "caution": "Some of these results are doubtful; see the notes after them.", "values": {"surface_energy_J_per_m2": null, "ionisation_energy_eV": null, "electron_affinity_eV": null}, "structure": {"cell": {"a": 7.643, "b": 9.036, "c": 7.786}, "sites": [["K", "4c", 0.1703, 0.25, 0.0571], ["K", "8d", 0.0355, 0.5354, 0.2807], ["Fe", "4c", 0.2269, 0.25, 0.5079], ["O", "4c", 0.0216, 0.25, 0.4233], ["O", "4c", 0.214, 0.25, 0.7255], ["O", "8d", 0.185, 0.5786, 0.9581]], "relaxed_in": "r²SCAN+U (U = 2.5 eV on Fe)", "starting_structure": "a measured one from the Crystallography Open Database", "slab": {"atoms": 96, "thickness_A": 23.4, "surface_cell": {"a": 7.64, "b": 9.04, "gamma": 90.0}}}, "ground_state": {"method": "r²SCAN+U", "program": "dft", "energy_above_hull_meV_per_atom": 3, "magnetic_order": "ferromagnetic", "kind_of_order_is_decided_in_this_method": false}, "notes_on_the_results": {"notes": ["The slab, or the cell that it's set against, may not have kept the crystal's state of spins and orbitals. So its figures are unreliable, and none is given as a value.", "In the slab's middle, the orbitals that have a U started from the crystal's own filling. Near its faces they went on from a thinner slab's, which had started from that too. The free atoms were slightly shaken. Some or all of the outer Fe ions ended in another filling than the crystal's. The outer ions' other fillings weren't searched, and one may lie lower.", "The remaining notes are on the crystal's structure and ground state.", "The magnetic order is undecided, since the lowest states are too close to rank with confidence.", "The gap depends on the order: in r²SCAN+U and on the same k-points, another state, with opposed spins and no net moment, has a gap that is 0.13 eV wider."], "on_the_method": {"known_error": "None applies, since it gives no value."}}, "run_times": {"this_property": ["The learned potential PET-OMat, first guess at the structure, which DFT may not use (32 atoms): 21 s on 4 vCPUs (AMD EPYC).", "The learned potential PET-OMat, screening and relaxations of candidate slabs, 7 runs: from 12 s (at most 96 atoms) to 13 min (at most 96 atoms, 10 faces) on 16 vCPUs, summing to 40 min.", "r²SCAN+U relaxation in a fixed cell, 7 runs (spin-polarised): from 3.9 min (32 atoms, 56 k-points, 6 steps) to 11 min (64 atoms, 9 k-points, cell with vacuum, 20 steps) on 16 vCPUs (Intel Xeon), summing to 52 min.", "r²SCAN+U relaxation in a fixed cell, 3 runs (160 atoms, spin-polarised, cell with vacuum): from 20 min (3 k-points, 15 steps) to 52 min (3 k-points, 11 steps) on 32 vCPUs (Intel Xeon), summing to 1.8 h.", "r²SCAN+U single point, 11 runs (spin-polarised): from 30 s (32 atoms, 60 k-points) to 7.9 min (160 atoms, 4 k-points, cell with vacuum) on 16 vCPUs, summing to 30 min.", "r²SCAN+U single point (160 atoms, 14 k-points, spin-polarised, cell with vacuum): 20 min on 32 vCPUs (Intel Xeon).", "r²SCAN+U single point with band energies, 4 runs (spin-polarised): from 13 s (32 atoms, 3×3×3 k-mesh, bands at 1 k-point) to 18 min (96 atoms, 16 k-points, bands at 17 k-points, cell with vacuum) on 16 vCPUs (Intel Xeon), summing to 34 min.", "HSE06 single point (32 atoms, 3×3×3 k-mesh, spin-polarised): 68 s on 16 vCPUs (Intel Xeon 6975P-C).", "HSE06 single point, unfinished (64 atoms, 6 k-points, spin-polarised, cell with vacuum): 5.0 h on 32 vCPUs (Intel Xeon).", "HSE06 single point (64 atoms, 6 k-points, spin-polarised, cell with vacuum): 1.9 h on 32 vCPUs (Intel Xeon).", "Together these used 330 vCPU-hours.", "These runs were for 4 cuts of its faces together."]}}